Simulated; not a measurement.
{"formula": "InTaO3", "space_group": "C2/m", "property": "shifts of the vibrations at Γ with pressure", "method": {"name": "harmonic modes at Γ, from force constants by perturbation theory in r²SCAN, in cells with 2% less and more volume, with the shape and atoms relaxed", "program": "The DFT code, with our own scripts for the modes and their slopes", "known_error": "In our tests on 14 insulators without moments, half of 62 measured slopes, all under 10 cm⁻¹ per GPa, were met within 0.4, and nine in ten within 1.1."}, "notes": ["A Grüneisen parameter is −d ln ν/d ln V, and a slope is that times the frequency over the bulk modulus, both at zero pressure and 0 K.", "Under 50 cm⁻¹ neither a Grüneisen parameter nor a slope counts as a value, since a small error in the forces can change them much.", "In our tests, two codes' Grüneisen parameters differed by up to 0.15 for lines above 170 cm⁻¹, and mostly by up to 0.4 for those from 90 to 150, and none under 90 was compared. For a line near 90 cm⁻¹ that pressure softens fast, they were −5.9 and −4.4.", "Polar modes are taken at their transverse frequencies.", "The cell's angles change too, so the axes' changes needn't add up to the volume's.", "Wavevectors q are in the reciprocal axes of the conventional cell.", "The values leave out spin–orbit coupling.", "The remaining notes are on the crystal's structure and ground state.", "The gap of an oxide of Zn, Cd, In or tetravalent Sn in r²SCAN is often half the real one."], "caution": "Some of these results are doubtful; see the notes after them.", "structure": {"cell": {"a": 9.548, "b": 8.367, "c": 8.643, "beta": 100.04}, "sites": [["In", "4g", 0, 0.2198, 0], ["In", "4i", 0.2623, 0, 0.7555], ["Ta", "4h", 0, 0.2975, 0.5], ["Ta", "4i", 0.233, 0, 0.3143], ["O", "4i", 0.125, 0, 0.1135], ["O", "4i", 0.3793, 0, 0.5507], ["O", "8j", 0.1166, 0.1585, 0.41], ["O", "8j", 0.132, 0.3294, 0.7024]], "relaxed_in": "r²SCAN", "starting_structure": "a calculated one from the Open Quantum Materials Database"}, "values": {"highest_mode_slope_cm-1_per_GPa": 5.1, "highest_mode_gruneisen_parameter": 0.13, "least_gruneisen_parameter_of_modes_from_50_cm-1": -0.91, "modes": [{"frequency_cm-1": 15, "symmetry": "Bg", "allowed_in": "Raman", "gruneisen_parameter": null, "slope_cm-1_per_GPa": null, "kinetic_energy_and_motion": "In 97%"}, {"frequency_cm-1": 23, "symmetry": "Au", "allowed_in": "infrared", "gruneisen_parameter": null, "slope_cm-1_per_GPa": null, "kinetic_energy_and_motion": "In 82%"}, {"frequency_cm-1": 34, "symmetry": "Bg", "allowed_in": "Raman", "gruneisen_parameter": null, "slope_cm-1_per_GPa": null, "kinetic_energy_and_motion": "In 99%"}, {"frequency_cm-1": 34, "symmetry": "Bu", "allowed_in": "infrared", "gruneisen_parameter": null, "slope_cm-1_per_GPa": null, "kinetic_energy_and_motion": "In 82%"}, {"frequency_cm-1": 36, "symmetry": "Bu", "allowed_in": "infrared", "gruneisen_parameter": null, "slope_cm-1_per_GPa": null, "kinetic_energy_and_motion": "In 87%"}, {"frequency_cm-1": 38, "symmetry": "Ag", "allowed_in": "Raman", "gruneisen_parameter": null, "slope_cm-1_per_GPa": null, "kinetic_energy_and_motion": "In 99%"}, {"frequency_cm-1": 50, "symmetry": "Bg", "allowed_in": "Raman", "gruneisen_parameter": null, "slope_cm-1_per_GPa": null, "kinetic_energy_and_motion": "Ta 53%, In 38%"}, {"frequency_cm-1": 62, "symmetry": "Au", "allowed_in": "infrared", "gruneisen_parameter": 0.0, "slope_cm-1_per_GPa": 0.0, "kinetic_energy_and_motion": "In 75%"}, {"frequency_cm-1": 73, "symmetry": "Bg", "allowed_in": "Raman", "gruneisen_parameter": 0.1, "slope_cm-1_per_GPa": 0.5, "kinetic_energy_and_motion": "In 59%, Ta 25%, O 17%"}, {"frequency_cm-1": 86, "symmetry": "Bu", "allowed_in": "infrared", "gruneisen_parameter": -0.1, "slope_cm-1_per_GPa": -0.4, "kinetic_energy_and_motion": "In 72%, Ta 17%"}, {"frequency_cm-1": 88, "symmetry": "Ag", "allowed_in": "Raman", "gruneisen_parameter": 0.1, "slope_cm-1_per_GPa": 0.5, "kinetic_energy_and_motion": "In 58%, Ta 37%"}, {"frequency_cm-1": 99, "symmetry": "Ag", "allowed_in": "Raman", "gruneisen_parameter": -0.3, "slope_cm-1_per_GPa": -1.3, "kinetic_energy_and_motion": "Ta 47%, In 46%"}, {"frequency_cm-1": 108, "symmetry": "Bu", "allowed_in": "infrared", "gruneisen_parameter": -0.4, "slope_cm-1_per_GPa": -2.0, "kinetic_energy_and_motion": "In 78%"}, {"frequency_cm-1": 110, "symmetry": "Bg", "allowed_in": "Raman", "gruneisen_parameter": -0.6, "slope_cm-1_per_GPa": -2.9, "kinetic_energy_and_motion": "O 77%, Ta 21%"}, {"frequency_cm-1": 132, "symmetry": "Bg", "allowed_in": "Raman", "gruneisen_parameter": 0.2, "slope_cm-1_per_GPa": 1.2, "kinetic_energy_and_motion": "Ta 69%, O 30%"}, {"frequency_cm-1": 132, "symmetry": "Ag", "allowed_in": "Raman", "gruneisen_parameter": -0.1, "slope_cm-1_per_GPa": -0.4, "kinetic_energy_and_motion": "In 45%, Ta 45%"}, {"frequency_cm-1": 134, "symmetry": "Ag", "allowed_in": "Raman", "gruneisen_parameter": -0.5, "slope_cm-1_per_GPa": -2.9, "kinetic_energy_and_motion": "In 44%, O 32%, Ta 24%"}, {"frequency_cm-1": 151, "symmetry": "Au", "allowed_in": "infrared", "gruneisen_parameter": -0.6, "slope_cm-1_per_GPa": -3.5, "kinetic_energy_and_motion": "O 95%"}, {"frequency_cm-1": 157, "symmetry": "Bu", "allowed_in": "infrared", "gruneisen_parameter": 0.1, "slope_cm-1_per_GPa": 0.9, "kinetic_energy_and_motion": "Ta 77%, O 21%"}, {"frequency_cm-1": 185, "symmetry": "Bg", "allowed_in": "Raman", "gruneisen_parameter": -0.32, "slope_cm-1_per_GPa": -2.4, "kinetic_energy_and_motion": "O 73%, Ta 26%"}, {"frequency_cm-1": 193, "symmetry": "Bu", "allowed_in": "infrared", "gruneisen_parameter": 0.2, "slope_cm-1_per_GPa": 1.6, "kinetic_energy_and_motion": "O 59%, Ta 39%"}, {"frequency_cm-1": 207, "symmetry": "Au", "allowed_in": "infrared", "gruneisen_parameter": 0.14, "slope_cm-1_per_GPa": 1.2, "kinetic_energy_and_motion": "Ta 90%"}, {"frequency_cm-1": 209, "symmetry": "Bg", "allowed_in": "Raman", "gruneisen_parameter": 0.09, "slope_cm-1_per_GPa": 0.8, "kinetic_energy_and_motion": "Ta 65%, O 33%"}, {"frequency_cm-1": 209, "symmetry": "Ag", "allowed_in": "Raman", "gruneisen_parameter": 0.27, "slope_cm-1_per_GPa": 2.3, "kinetic_energy_and_motion": "Ta 50%, O 48%"}, {"frequency_cm-1": 213, "symmetry": "Bu", "allowed_in": "infrared", "gruneisen_parameter": 0.05, "slope_cm-1_per_GPa": 0.4, "kinetic_energy_and_motion": "O 80%, Ta 16%"}, {"frequency_cm-1": 228, "symmetry": "Ag", "allowed_in": "Raman", "gruneisen_parameter": 0.65, "slope_cm-1_per_GPa": 6.1, "kinetic_energy_and_motion": "O 57%, Ta 39%"}, {"frequency_cm-1": 240, "symmetry": "Au", "allowed_in": "infrared", "gruneisen_parameter": -0.54, "slope_cm-1_per_GPa": -5.4, "kinetic_energy_and_motion": "O 98%"}, {"frequency_cm-1": 260, "symmetry": "Au", "allowed_in": "infrared", "gruneisen_parameter": -0.1, "slope_cm-1_per_GPa": -1.0, "kinetic_energy_and_motion": "O 83%, Ta 17%"}, {"frequency_cm-1": 263, "symmetry": "Bg", "allowed_in": "Raman", "gruneisen_parameter": -0.73, "slope_cm-1_per_GPa": -8.0, "kinetic_energy_and_motion": "O 90%"}, {"frequency_cm-1": 267, "symmetry": "Bu", "allowed_in": "infrared", "gruneisen_parameter": 0.07, "slope_cm-1_per_GPa": 0.8, "kinetic_energy_and_motion": "O 65%, Ta 35%"}, {"frequency_cm-1": 269, "symmetry": "Bu", "allowed_in": "infrared", "gruneisen_parameter": 0.06, "slope_cm-1_per_GPa": 0.6, "kinetic_energy_and_motion": "O 56%, Ta 41%"}, {"frequency_cm-1": 278, "symmetry": "Ag", "allowed_in": "Raman", "gruneisen_parameter": 0.4, "slope_cm-1_per_GPa": 4.7, "kinetic_energy_and_motion": "O 80%, Ta 19%"}, {"frequency_cm-1": 294, "symmetry": "Bg", "allowed_in": "Raman", "gruneisen_parameter": -0.14, "slope_cm-1_per_GPa": -1.7, "kinetic_energy_and_motion": "O 92%"}, {"frequency_cm-1": 305, "symmetry": "Ag", "allowed_in": "Raman", "gruneisen_parameter": 0.06, "slope_cm-1_per_GPa": 0.8, "kinetic_energy_and_motion": "O 76%, Ta 23%"}, {"frequency_cm-1": 318, "symmetry": "Au", "allowed_in": "infrared", "gruneisen_parameter": -0.91, "slope_cm-1_per_GPa": -12.0, "kinetic_energy_and_motion": "O 93%"}, {"frequency_cm-1": 329, "symmetry": "Bu", "allowed_in": "infrared", "gruneisen_parameter": 0.05, "slope_cm-1_per_GPa": 0.7, "kinetic_energy_and_motion": "O 99%"}, {"frequency_cm-1": 363, "symmetry": "Ag", "allowed_in": "Raman", "gruneisen_parameter": -0.01, "slope_cm-1_per_GPa": -0.1, "kinetic_energy_and_motion": "O 100%"}, {"frequency_cm-1": 374, "symmetry": "Bu", "allowed_in": "infrared", "gruneisen_parameter": 0.15, "slope_cm-1_per_GPa": 2.4, "kinetic_energy_and_motion": "O 95%"}, {"frequency_cm-1": 376, "symmetry": "Ag", "allowed_in": "Raman", "gruneisen_parameter": -0.08, "slope_cm-1_per_GPa": -1.3, "kinetic_energy_and_motion": "O 97%"}, {"frequency_cm-1": 427, "symmetry": "Au", "allowed_in": "infrared", "gruneisen_parameter": 0.36, "slope_cm-1_per_GPa": 6.3, "kinetic_energy_and_motion": "O 97%; stretches Ta–O"}, {"frequency_cm-1": 430, "symmetry": "Bg", "allowed_in": "Raman", "gruneisen_parameter": 0.2, "slope_cm-1_per_GPa": 3.5, "kinetic_energy_and_motion": "O 87%; stretches Ta–O"}, {"frequency_cm-1": 435, "symmetry": "Bu", "allowed_in": "infrared", "gruneisen_parameter": -0.43, "slope_cm-1_per_GPa": -7.7, "kinetic_energy_and_motion": "O 85%"}, {"frequency_cm-1": 480, "symmetry": "Bg", "allowed_in": "Raman", "gruneisen_parameter": 0.04, "slope_cm-1_per_GPa": 0.8, "kinetic_energy_and_motion": "O 98%; stretches Ta–O"}, {"frequency_cm-1": 493, "symmetry": "Ag", "allowed_in": "Raman", "gruneisen_parameter": 0.24, "slope_cm-1_per_GPa": 4.9, "kinetic_energy_and_motion": "O 98%; stretches Ta–O"}, {"frequency_cm-1": 522, "symmetry": "Bu", "allowed_in": "infrared", "gruneisen_parameter": -0.02, "slope_cm-1_per_GPa": -0.3, "kinetic_energy_and_motion": "O 96%; stretches Ta–O"}, {"frequency_cm-1": 540, "symmetry": "Au", "allowed_in": "infrared", "gruneisen_parameter": 0.15, "slope_cm-1_per_GPa": 3.3, "kinetic_energy_and_motion": "O 96%; stretches Ta–O"}, {"frequency_cm-1": 559, "symmetry": "Bg", "allowed_in": "Raman", "gruneisen_parameter": -0.01, "slope_cm-1_per_GPa": -0.2, "kinetic_energy_and_motion": "O 96%; stretches Ta–O"}, {"frequency_cm-1": 562, "symmetry": "Bu", "allowed_in": "infrared", "gruneisen_parameter": -0.13, "slope_cm-1_per_GPa": -3.1, "kinetic_energy_and_motion": "O 95%; stretches Ta–O"}, {"frequency_cm-1": 575, "symmetry": "Au", "allowed_in": "infrared", "gruneisen_parameter": -0.03, "slope_cm-1_per_GPa": -0.7, "kinetic_energy_and_motion": "O 98%; stretches Ta–O"}, {"frequency_cm-1": 579, "symmetry": "Ag", "allowed_in": "Raman", "gruneisen_parameter": 0.08, "slope_cm-1_per_GPa": 2.0, "kinetic_energy_and_motion": "O 98%; stretches Ta–O"}, {"frequency_cm-1": 592, "symmetry": "Ag", "allowed_in": "Raman", "gruneisen_parameter": -0.02, "slope_cm-1_per_GPa": -0.5, "kinetic_energy_and_motion": "O 97%; stretches Ta–O"}, {"frequency_cm-1": 654, "symmetry": "Bu", "allowed_in": "infrared", "gruneisen_parameter": 0.32, "slope_cm-1_per_GPa": 8.6, "kinetic_energy_and_motion": "O 93%; stretches Ta–O"}, {"frequency_cm-1": 680, "symmetry": "Bg", "allowed_in": "Raman", "gruneisen_parameter": 0.35, "slope_cm-1_per_GPa": 10.0, "kinetic_energy_and_motion": "O 97%; stretches Ta–O"}, {"frequency_cm-1": 746, "symmetry": "Ag", "allowed_in": "Raman", "gruneisen_parameter": 0.18, "slope_cm-1_per_GPa": 5.7, "kinetic_energy_and_motion": "O 94%; stretches Ta–O"}, {"frequency_cm-1": 866, "symmetry": "Au", "allowed_in": "infrared", "gruneisen_parameter": 0.17, "slope_cm-1_per_GPa": 6.0, "kinetic_energy_and_motion": "O 100%; stretches Ta–O"}, {"frequency_cm-1": 882, "symmetry": "Bu", "allowed_in": "infrared", "gruneisen_parameter": 0.15, "slope_cm-1_per_GPa": 5.4, "kinetic_energy_and_motion": "O 98%; stretches Ta–O"}, {"frequency_cm-1": 924, "symmetry": "Ag", "allowed_in": "Raman", "gruneisen_parameter": 0.13, "slope_cm-1_per_GPa": 5.1, "kinetic_energy_and_motion": "O 99%; stretches Ta–O"}], "bulk_modulus_GPa": 24, "percent_change_of_axes_for_1_percent_of_volume": {"a": -0.04, "b": 0.21, "c": 0.88}}, "ground_state": {"method": "r²SCAN", "program": "dft", "energy_above_hull_meV_per_atom": 79, "magnetic_order": "none"}, "notes_on_the_results": {"notes": ["The lowest frequency is too near zero to tell whether the crystal would distort, since for such a vibration a real one under 20 cm⁻¹ can't be told from an imaginary one.", "Its harmonic spectrum, by frozen waves, has a mode of 43i cm⁻¹ at q = (1, 0, 1/2), so the crystal may distort at 0 K, and all of this is for the undistorted structure."]}, "run_times": {"this_property": ["r²SCAN relaxation in a fixed cell, 7 runs (20 atoms, 128 k-points): from 26 s (5 steps) to 39 s (7 steps) on 16 vCPUs (AMD EPYC), summing to 3.7 min.", "r²SCAN DFPT Γ-point phonons with their ground state, 3 runs (20 atoms, 48 k-points): 29 s to 2.3 min each on 16 vCPUs, summing to 4.0 min.", "Together these used 2.1 vCPU-hours."]}}